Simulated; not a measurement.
{"formula": "CaTiTeO6", "space_group": "P312", "property": "doping limits", "method": {"name": "r²SCAN supercells of the charged native defects, at one k-point, corrected for their size, and set against HSE06's band edges", "program": "VASP 6.6.1, with our DFT code for the band edges and the permittivity, and pydefect 0.10.1 for the correction", "known_error": "Where two crystals' limits differed by 0.75 eV or more, the one with the lower value had reached the higher measured carrier density in 26 of 26 p-type pairs, mostly against three oxides, and 36 of 47 n-type ones, and in wide gaps the limits can be too hopeful by 0.7 eV or more."}, "notes": ["The limits are from vacancies of Ca, Ti, Te and O; the vacancy of a whole TeO₆ ion; interstitial Ca, Ti, Te and O; the antisites O on Ca, O on Ti, O on Te, Ca on O, Ti on O, Ti on Ca, Te on O, Te on Ca, Te on Ti, Ca on Ti, Ca on Te and Ti on Te. Net charges are in brackets, with any spin. With its electrons paired, each is taken at its usual charges, or, if it has none, at growing charges of both signs, up to one that is too great for it, and beyond 4 only as far as its ions' full charges lead. Unpaired electrons are tried where one of those states has a level for them. A listed state needn't be the defect's stable one anywhere in the gap, and at a high charge may include carriers that the host traps beside it. No molecular ion was calculated as an interstitial. The supercell has 72 atoms, and its images lie 10.0 Å apart. There, at one mean-value k-point, away from Γ, VASP relaxed 117 defect structures with PBEsol, and then, with r²SCAN, each defect's best at each charge that it held. A relaxation stops, often at its first step in the second functional, once it is predicted to gain under 4 meV more in the first or 8 meV in the second, and that gain is counted. One that runs out of steps may have up to 50 meV left. The size correction (after Kumagai and Oba) uses a static permittivity of 9.3 to 15.8 by axis.", "A limit is the Fermi level at which the first of these native defects costs nothing, and says nothing of whether a dopant dissolves or is shallow.", "The remaining notes are on the crystal's structure and ground state.", "In a wide-gap oxide of Ti, V, Nb, Ta, Mo or W, the gap in r²SCAN is typically 0 to 15% below the measured edge of absorption, by our tests."], "structure": {"cell": {"a": 5.16, "c": 5.007}, "sites": [["Ca", "1a", 0, 0, 0], ["Ti", "1d", "1/3", "2/3", 0.5], ["Te", "1f", "2/3", "1/3", 0.5], ["O", "6l", 0.3758, 0.0061, 0.7131]], "relaxed_in": "r²SCAN", "starting_structure": "a calculated one, made by putting other elements into a structure from the Materials Project or the Crystallography Open Database and relaxing it with the learned potential PET-OMat"}, "values": {"host_band_gap_eV": 4.29, "p_type_limit_above_valence_band_eV": 2.06, "n_type_limit_below_conduction_band_eV": null, "growth_for_these_limits": "the best for each doping"}, "ground_state": {"method": "r²SCAN", "program": "our DFT code", "energy_above_hull_meV_per_atom": 0, "magnetic_order": "none"}, "notes_on_the_results": {"notes": ["Aligned by the mean electrostatic potential, HSE06's valence-band top lies 0.78 eV below r²SCAN's, and its conduction-band bottom 0.46 eV above r²SCAN's, whose gap is 3.06 eV with the supercell's settings. These values leave out spin–orbit coupling, which hardly changes the ground state's gap. HSE06 can make a gap this wide too narrow, and both limits too hopeful. In our tests the limits were up to 0.7 eV too hopeful in main-group oxides and nitrides, and the gaps fell shortest in salts, while those of titanates and a tantalate were about right. The chemical potentials are bounded by the crystal's competing phases, calculated in our DFT code with r²SCAN at 0 K, and by O₂ at 1000 K and 1 bar, with free energies from CODATA and the NIST-JANAF tables. Any lower form of its own formula is ignored.", "p-type limit: 2.06 eV, counted from the valence-band top into the gap. With the Fermi level there, Te on Ti (2+) costs nothing. This is in the growth that favours p-type doping most, with chemical potentials, counted from the elements at 0 K, of −6.10 eV for Ca, −7.83 eV for Ti, −1.46 eV for Te and −1.10 eV for O, in equilibrium with O₂ gas at 1000 K and 1 bar, solid CaTi₂O₅ (structure by analogy) and solid CaTiO₃ from the Materials Project. The limit depends on how stable solid CaTi₂O₅ really is, for which only a predicted structure was used.", "In that growth, with the Fermi level at the valence-band top, the formation energies, in the order in which the donors would pin it, are −4.13 eV for Te on Ti (2+), −3.53 eV for interstitial Ca (2+), −6.64 eV for interstitial Ti (4+), −2.93 eV for Te on Ca (2+), −5.66 eV for Te on Ca (4+), −4.03 eV for Te on Ca (3+, spin 1/2), −6.71 eV for Ti on O (5+, spin 1/2), −3.97 eV for interstitial Ti (3+, spin 1/2), −7.87 eV for Ti on O (6+), −5.12 eV for interstitial Te (4+), −7.34 eV for interstitial Te (6+), −2.40 eV for the O vacancy (2+), −5.93 eV for interstitial Te (5+, spin 1/2), −4.47 eV for Ti on O (4+), −5.58 eV for Te on O (5+, spin 1/2), −6.53 eV for Te on O (6+), −4.19 eV for Te on O (4+), −0.98 eV for Te on Ti (+, spin 1/2), −1.94 eV for Ti on Ca (2+), −3.56 eV for Ca on O (4+), −1.72 eV for Ca on O (3+, spin 1/2), −1.61 eV for Ti on O (3+, spin 1/2), −1.59 eV for Te on O (3+, spin 1/2), −1.54 eV for interstitial Te (3+, spin 1/2), −2.00 eV for the TeO₆ vacancy (6+), −0.27 eV for Ca on O (2+), −0.61 eV for the TeO₆ vacancy (5+, spin 1/2), −0.11 eV for the O vacancy (+, spin 1/2), 0.68 eV for Ti on O (2+), 0.76 eV for Te on O (2+), 0.86 eV for Ti on Ca (+, spin 1/2), 5.53 eV for O on Ca (2+), 4.77 eV for Ti on O (+, spin 1/2), 6.17 eV for O on Ca (+, spin 1/2) and 7.73 eV for O on Ti (+, spin 1/2). Te on Ti (2+) has 6 O at 1.92 Å, where Ti had 6 O at 1.97 Å.", "n-type limit: not settled, since a calculation gave no energy for interstitial O (2−), which might pin first. The structures that did settle put it at 0.61 eV or more, counted from the conduction-band bottom into the gap. With the Fermi level at that value, Ti on Te (2−) costs nothing. This is with chemical potentials, counted from the elements at 0 K, of −6.35 eV for Ca, −7.94 eV for Ti, −1.10 eV for Te and −1.10 eV for O, in equilibrium with O₂ gas at 1000 K and 1 bar, solid CaTe₃O₈ from the Materials Project and solid CaTe₂O₅ from the Materials Project.", "In that growth, with the Fermi level at the conduction-band bottom, the formation energies, in the order in which the acceptors would pin it, are −1.22 eV for Ti on Te (2−), −0.19 eV for the Ca vacancy (2−), 0.26 eV for Ca on Ti (2−), 1.46 eV for the Ti vacancy (4−), 1.71 eV for Ca on Te (4−), 2.17 eV for O on Ca (4−), 4.80 eV for the Te vacancy (6−), 2.44 eV for the Ti vacancy (3−, spin 1/2), 4.49 eV for the Te vacancy (5−, spin 1/2), 2.87 eV for O on Ca (3−, spin 1/2), 2.91 eV for Ca on Te (3−, spin 1/2), 4.48 eV for O on Ti (4−), 5.06 eV for Te on O (4−), 5.52 eV for O on Te (4−), 4.16 eV for O on Ti (3−, spin 1/2), 5.45 eV for O on Te (3−, spin 1/2), 3.83 eV for O on Ca (2−), 5.84 eV for Te on O (3−, spin 1/2), 4.77 eV for O on Ti (2−), 5.24 eV for Te on O (2−), 2.66 eV for Ca on Ti (−, spin 1/2), 6.48 eV for O on Te (2−), 4.24 eV for O on Ca (−, spin 1/2), 6.48 eV for O on Ti (−, spin 1/2) and 8.81 eV for O on Te (−, spin 1/2). Where a defect costs more at a greater charge, by these energies it never takes that charge with the Fermi level in the gap. Ti on Te (2−) has 6 O at 1.97 Å, where Te had 6 O at 1.93 Å.", "O on Ca (4+), O on Ca (3+), O on Ti (2+), O on Te (2+), O on Te (+), Te on O (8+), Te on O (7+) and Ti on Te (−) are left out, since each doesn't hold that charge here, and takes electrons from the valence band or from distant atoms. O on Ti (6−), O on Ti (5−), O on Te (6−), O on Te (5−), Ca on O (2−), Ca on O (−), Ti on O (2−), Ti on O (−) and Te on O (−) are left out, since each doesn't hold that charge here, and gives electrons to the conduction band or to distant atoms. Whether a defect holds a charge was tested only in PBEsol or r²SCAN, so a state that is left out might be held with the Fermi level between r²SCAN's band edge and HSE06's. One of the runs for each of O on Ca (4−), O on Ti (2−), O on Ti (4−), O on Ti (6−) and O on Te (6−) gave no usable energy, so a cheaper form may have been missed. A hole or an electron in a wide orbital that is made of a band's own states is taken to move with that band's edge from r²SCAN to HSE06. The formation energies above include that change, which is 0.46 eV for interstitial Te (3+, spin 1/2), 0.46 eV for Ti on O (+, spin 1/2), 0.46 eV for O on Ca (3−, spin 1/2) and 0.46 eV for Te on O (3−, spin 1/2)."]}, "run_times": {"this_property": ["Our DFT code, r²SCAN single point (9 atoms, 96 k-points): 6 s on 4 vCPUs (AMD EPYC).", "Our DFT code, HSE06 single point with band energies (9 atoms, 4×4×4 k-mesh, bands at 2 k-points): 20 s on 16 vCPUs (AMD EPYC).", "Our DFT code, r²SCAN single point with band energies (9 atoms, 6×6×6 k-mesh, bands at 4 k-points): 8 s on 4 vCPUs (AMD EPYC).", "Our DFT code, r²SCAN DFPT Γ-point phonons, permittivity and Born charges with their ground state (9 atoms, 96 k-points, further k-points of its own for the field's response): 18 s on 16 vCPUs (AMD EPYC).", "pydefect, finite-size charge corrections, 172 runs: 2 to 4 s each on 4 vCPUs, summing to 6.6 min.", "Its runs, timed or not, include those on the perfect crystal, and any on an element, but not those behind its hull of competing phases."]}}